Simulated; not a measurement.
{"formula": "UCo2P2", "space_group": "P4/nmm", "property": "Raman spectrum", "method": {"name": "harmonic modes at Γ, from force constants by displacements in r²SCAN", "program": "The DFT code, with our own scripts for the modes and their symmetries", "known_error": "In our tests on 8 metals, half of 23 measured Raman lines were met within 2.1%, but three were 13 to 15% off."}, "notes": ["Only a few kinds of bond are examined in naming a mode's motion, so it may also stretch others.", "The lines' areas aren't calculated.", "Scattering by magnons is left out.", "The k-points can move a metal's low modes far: in our tests a denser mesh raised one by half in one metal, and made a large imaginary one real in another.", "The vibrations are calculated without spin–orbit coupling, which can shift them with such heavy atoms.", "The remaining notes are on the crystal's structure and ground state.", "A partly filled 5f shell has several states in r²SCAN, and a calculation can end in one that is up to 0.1 eV per atom above the lowest, with another gap and another ranking of the magnetic orders. In our tests, r²SCAN's volumes for metals with moments on uranium ran from 4% too small to 7% too large.", "DFT can miss strong correlation in the 5f bands of uranium, so the real states at the Fermi level may be quite different.", "r²SCAN can give a metal moments that are too large, or that the real one lacks, and can choose the wrong order."], "caution": "Some of these results are doubtful; see the notes after them.", "values": {"lines_allowed_by_symmetry": 10, "strongest_line_cm-1": null, "strongest_line_percent_of_area": null, "strongest_line_efficiency_1e-9_per_cm_per_sr": null, "total_efficiency_1e-9_per_cm_per_sr": null, "lines": [{"frequency_cm-1": 90, "symmetry": "Eg", "kinetic_energy_and_motion": "U 95%"}, {"frequency_cm-1": 115, "symmetry": "A1g", "kinetic_energy_and_motion": "U 100%"}, {"frequency_cm-1": 164, "symmetry": "Eg", "kinetic_energy_and_motion": "Co 60%, P 38%"}, {"frequency_cm-1": 192, "symmetry": "B1g", "kinetic_energy_and_motion": "Co 100%"}, {"frequency_cm-1": 202, "symmetry": "Eg", "kinetic_energy_and_motion": "Co 84%"}, {"frequency_cm-1": 258, "symmetry": "A1g", "kinetic_energy_and_motion": "Co 84%, P 16%"}, {"frequency_cm-1": 297, "symmetry": "B1g", "kinetic_energy_and_motion": "P 100%"}, {"frequency_cm-1": 327, "symmetry": "Eg", "kinetic_energy_and_motion": "P 83%, Co 16%; stretches Co–P"}, {"frequency_cm-1": 397, "symmetry": "A1g", "kinetic_energy_and_motion": "P 84%, Co 16%; stretches Co–P"}, {"frequency_cm-1": 400, "symmetry": "Eg", "kinetic_energy_and_motion": "P 62%, Co 38%; stretches Co–P"}], "optical_modes_by_where_symmetry_allows_them": {"Raman": "3A1g + 2B1g + 5Eg", "infrared": "4A2u + 4Eu"}}, "structure": {"origin_choice": 2, "cell": {"a": 3.979, "c": 8.792}, "sites": [["U", "2c", 0.25, 0.25, 0.249], ["Co", "2a", 0.75, 0.25, 0], ["Co", "2c", 0.25, 0.25, 0.6098], ["P", "2b", 0.75, 0.25, 0.5], ["P", "2c", 0.25, 0.25, 0.8643]], "relaxed_in": "r²SCAN", "starting_structure": "a calculated one from the Materials Project"}, "ground_state": {"method": "r²SCAN", "program": "dft", "energy_above_hull_meV_per_atom": 0, "magnetic_order": "antiferromagnetic", "kind_of_order_is_decided_in_this_method": false}, "notes_on_the_results": {"notes": ["In r²SCAN the crystal has no gap, so any laser would be in resonance.", "A separate calculation of its harmonic spectrum, by frozen waves, found no imaginary mode at its own wavevectors.", "The remaining notes are on the crystal's structure and ground state.", "The ground state's moments on uranium are the spins alone, without the orbital moments that spin–orbit coupling brings. The real moments on uranium, and their order, may be quite different, and in many such metals they vanish.", "The magnetic order is undecided, since the lowest states are too close to rank with confidence."]}, "run_times": {"this_property": ["r²SCAN finite-difference Γ-point phonons with their ground state (20 atoms, 324 k-points, spin-polarised): 30 min on 16 vCPUs (AMD EPYC)."]}}